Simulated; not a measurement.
{"material": "amorphous SiO₂/largely crystalline HfO₂ with an oxide layer of 50% Ho and 50% W", "family": "dipole layers between amorphous silica and largely crystalline hafnia", "design": {"dopant": "W", "codopant": "Ho", "share": 50}, "added_cations_1e14_per_cm2": {"Ho": 3.63, "W": 3.63}, "method": "Learned potentials made this structure. NEP89 quenched the two films, and PET-MAD relaxed them, and then, with every mass set to 25 u, melted the middle of the stack at 5000 K, held it at 3200 K for 4.5 ps, cooled it to 1400 K in 9 ps and then to 100 K, and relaxed it. r²SCAN in our DFT code at 500 eV (PAW, Γ point, dipole correction) then relaxed it for up to 12 steps, towards 0.12 eV/Å. Atoms tagged 0 stayed where the potentials put them, and those tagged 2 moved as one body. The undoped stacks' and crystalline oxides' values were calculated beforehand in our DFT code, with the same PAW files. A threshold shift is the vacuum step of a blank, which is the same stack with a layer of HfO₂, less this stack's. The learned potential is poor for open 4f shells, so it melted Y in place of Ho, and only the DFT relaxation tells the two apart. There Ho is trivalent, with its 4f electrons held in the core, so their levels are left out of the gap.", "check_against_measurements": "This method missed its check: for six elements, differences between mean shifts were 0.32 V off, where 0.25 was allowed and predicting no change gives 0.44. That supports a large change's direction, and not its size. The other quantities are unchecked. No measured shift was compared for Ho. No measured shift was compared for W.", "limits": "There is no silicon channel, gate metal or fixed charge, and the layer was put at the interface by hand. The potentials have no explicit long-range electrostatics. PET-MAD's energies favour large dipoles more than r²SCAN's do, so it probably exaggerates differences between layers. The slab's free faces can set its gap. The melt's height is fixed by an assumed volume for each oxide, which the added thickness mostly repeats.", "note": "This is one small glass. Its step scatters from glass to glass by 0.6 to 1.2 V, depending on the layer, so only the mean of many is a prediction. A state's shares are as our DFT code divides it among the atoms, and another division would give other shares.", "caution": "Some of these results are doubtful; see the notes after them.", "zero_of_the_shifts": "The blank only adds HfO₂ to HfO₂, which should shift nothing, yet its vacuum step lies 0.26 ± 0.05 V from that of the stack with no layer, for an unknown cause. So the zero of these shifts is unsure by about that much, and those from the blank were mostly more negative than the measured ones. This layer's mean shift is negative from the blank and positive from the stack with no layer, so the calculation doesn't show which way it moves a threshold.", "threshold_shift_of_all_cells_V": {"mean": -0.226, "standard_error": 0.082, "cells": 126, "mean_from_the_stack_with_no_layer": 0.037}, "r2SCAN": {"vacuum_step_hafnia_less_silica_eV": -0.842, "slab_gap_eV": 3.656, "highest_filled_state_shares": {"O": 0.95, "Si": 0.0, "Hf": 0.03, "Ho": 0.01, "W": 0.0}, "lowest_empty_state_shares": {"O": 0.39, "Si": 0.0, "Hf": 0.04, "Ho": 0.05, "W": 0.53}, "threshold_shift_V": -0.75, "largest_force_left_eV_per_angstrom": 0.106, "dopants": {"Ho": {"effective_coordination_number": 5.61, "oxygen_bond_angstrom": 2.26, "share_of_its_oxygens_on_Si": 0.09, "share_of_its_oxygens_on_Hf": 0.5}, "W": {"effective_coordination_number": 4.13, "oxygen_bond_angstrom": 1.803, "share_of_its_oxygens_on_Si": 0.06, "share_of_its_oxygens_on_Hf": 0.33}}, "Si_O_Si_bridges": 47, "oxygens_on_one_Si": 2, "O_O_bonds": 0}, "structure_from_the_learned_potentials": {"cell_angstrom": [10.5, 10.5, 30.0], "elements": "O O O Si O O Si O O Si Si Si O O Si Si O Si O Si O Si Si Si O O Si O Si O O O Si Si O O Si O O Si O O Si O O O O O O O O O O Si O Si Si O O Si O O O O O O O O Si O O O O O O O Hf Hf Hf Hf Hf Hf O Hf O Hf O O O O Hf O Hf O O O Hf O O Hf O O O O O O Hf Hf O O O O Hf Hf O O O O O O O O O O Hf O O O O O Hf Hf Hf Hf O Hf O Hf O O O O O Hf O Ho O O O O W W O O O O Ho O O W O O Ho O O O W O O Ho", "tags": "10010000100000111011110111110010001010000100001011110011000110000111010121122221211111121222112222112211111121212121211121222121221122221212122111111111111111111111111111", "positions_angstrom": [[1.451, 10.266, 12.665], [1.394, 6.51, 7.433], [8.62, 4.161, 5.176], [0.402, 6.58, 11.032], [8.257, 10.079, 8.715], [5.277, 7.773, 5.647], [3.845, 8.242, 6.215], [9.301, 0.424, 6.614], [5.056, 8.368, 10.156], [4.896, 7.31, 8.926], [1.675, 0.043, 8.801], [8.517, 4.153, 8.304], [9.757, 8.275, 7.347], [2.667, 0.768, 7.764], [8.382, 10.026, 10.355], [7.031, 2.315, 11.052], [5.674, 2.393, 11.949], [6.628, 7.547, 6.501], [4.254, 5.975, 9.634], [2.725, 0.266, 11.801], [4.034, 2.258, 9.914], [7.39, 7.703, 12.302], [4.367, 3.67, 6.218], [4.602, 8.35, 11.721], [9.942, 10.032, 10.87], [9.841, 5.509, 11.624], [8.346, 5.032, 11.211], [0.46, 7.877, 12.033], [2.022, 5.938, 6.05], [6.277, 7.185, 8.068], [7.816, 8.655, 11.028], [3.202, 4.806, 6.084], [3.911, 0.792, 6.753], [8.727, 9.536, 7.265], [6.539, 2.612, 9.52], [3.847, 7.892, 7.819], [0.092, 9.436, 12.228], [3.892, 2.138, 5.795], [4.679, 3.568, 7.808], [0.535, 7.675, 8.153], [0.061, 2.708, 6.344], [8.01, 3.486, 11.625], [7.195, 4.681, 5.846], [7.486, 8.92, 6.433], [1.434, 8.998, 8.397], [0.747, 5.16, 5.333], [8.113, 7.882, 13.684], [3.81, 9.864, 5.973], [10.48, 7.126, 9.574], [7.686, 0.837, 11.027], [5.861, 8.198, 12.72], [3.079, 1.799, 12.23], [7.202, 4.192, 7.384], [10.064, 4.243, 5.995], [7.308, 6.151, 11.761], [3.4, 5.75, 11.018], [5.148, 2.332, 8.736], [7.341, 6.294, 5.785], [0.371, 0.977, 8.6], [4.173, 2.735, 11.453], [2.276, 0.108, 10.278], [2.702, 7.331, 5.461], [9.688, 4.899, 7.446], [8.979, 2.593, 8.42], [5.714, 4.137, 5.368], [1.798, 5.782, 10.846], [3.794, 4.302, 11.665], [8.265, 5.014, 9.61], [9.943, 1.676, 7.468], [3.692, 7.033, 11.97], [5.21, 1.019, 7.749], [3.939, 9.763, 12.109], [10.008, 0.832, 24.824], [1.525, 9.742, 15.539], [8.084, 2.246, 18.784], [1.258, 3.226, 22.809], [3.011, 4.643, 23.29], [1.258, 1.98, 24.396], [8.264, 7.225, 24.4], [8.007, 3.338, 20.539], [6.51, 4.644, 23.289], [4.763, 2.174, 20.944], [4.363, 5.059, 14.864], [8.55, 8.815, 20.548], [4.579, 3.381, 19.43], [3.2, 2.192, 18.347], [5.935, 7.089, 20.3], [8.27, 8.474, 22.817], [1.442, 3.187, 18.514], [1.26, 5.753, 23.009], [10.011, 9.889, 23.302], [1.262, 8.475, 22.816], [1.359, 0.201, 20.451], [10.171, 9.823, 21.265], [10.014, 8.521, 24.779], [3.01, 8.523, 24.772], [8.26, 1.978, 24.394], [3.008, 3.275, 24.765], [8.252, 7.52, 18.969], [9.532, 5.922, 19.367], [10.009, 3.274, 24.77], [4.759, 0.505, 23.006], [1.118, 5.661, 19.833], [9.838, 4.346, 21.047], [6.599, 9.566, 20.922], [3.068, 4.474, 21.232], [1.443, 7.382, 20.824], [4.675, 8.748, 20.592], [4.762, 5.757, 23.001], [0.062, 1.864, 20.375], [6.507, 3.274, 24.76], [1.651, 0.552, 18.482], [3.008, 9.891, 23.299], [6.299, 7.51, 18.261], [3.015, 6.08, 24.818], [6.702, 1.723, 20.798], [8.262, 0.501, 23.01], [6.299, 4.384, 21.208], [8.701, 10.286, 19.173], [4.723, 0.639, 19.53], [3.009, 0.835, 24.821], [1.476, 8.745, 19.452], [1.257, 0.503, 23.011], [4.757, 3.231, 22.806], [6.509, 9.892, 23.298], [3.018, 9.788, 21.275], [6.511, 6.081, 24.817], [4.522, 8.552, 18.622], [8.265, 3.225, 22.808], [8.262, 5.754, 23.006], [6.829, 0.599, 18.92], [4.719, 5.417, 20.285], [4.758, 1.98, 24.39], [4.763, 7.227, 24.396], [10.01, 6.079, 24.822], [10.011, 4.64, 23.294], [10.442, 7.385, 15.133], [1.261, 7.226, 24.401], [2.673, 1.903, 20.589], [6.512, 8.523, 24.77], [9.86, 7.234, 20.908], [4.761, 8.479, 22.814], [6.507, 0.834, 24.819], [1.272, 3.613, 20.514], [4.649, 2.034, 14.554], [6.724, 8.635, 15.201], [6.529, 4.016, 16.311], [6.75, 0.295, 14.878], [1.387, 4.914, 15.163], [3.392, 1.091, 16.686], [0.82, 6.315, 16.142], [5.243, 0.814, 15.714], [4.966, 5.742, 18.297], [3.449, 7.044, 20.808], [5.967, 1.452, 17.249], [1.154, 1.877, 14.521], [2.901, 3.305, 15.006], [6.094, 6.773, 16.332], [10.17, 5.778, 17.446], [0.358, 0.326, 14.845], [2.192, 7.257, 16.815], [6.794, 9.293, 17.483], [2.814, 9.34, 17.412], [3.78, 3.729, 16.962], [9.772, 9.971, 13.552], [7.965, 4.808, 19.242], [5.171, 5.02, 16.463], [4.608, 9.57, 15.675], [9.764, 0.714, 16.168], [10.038, 1.555, 18.263]]}, "structure_after_r2SCAN": {"cell_angstrom": [10.5, 10.5, 30.0], "elements": "O O O Si O O Si O O Si Si Si O O Si Si O Si O Si O Si Si Si O O Si O Si O O O Si Si O O Si O O Si O O Si O O O O O O O O O O Si O Si Si O O Si O O O O O O O O Si O O O O O O O Hf Hf Hf Hf Hf Hf O Hf O Hf O O O O Hf O Hf O O O Hf O O Hf O O O O O O Hf Hf O O O O Hf Hf O O O O O O O O O O Hf O O O O O Hf Hf Hf Hf O Hf O Hf O O O O O Hf O Ho O O O O W W O O O O Ho O O W O O Ho O O O W O O Ho", "tags": "10010000100000111011110111110010001010000100001011110011000110000111010121122221211111121222112222112211111121212121211121222121221122221212122111111111111111111111111111", "positions_angstrom": [[1.49, 10.179, 12.65], [1.394, 6.51, 7.433], [8.62, 4.161, 5.176], [0.418, 6.516, 10.998], [8.257, 10.079, 8.715], [5.277, 7.773, 5.647], [3.845, 8.242, 6.215], [9.301, 0.424, 6.614], [5.07, 8.364, 10.149], [4.896, 7.31, 8.926], [1.675, 0.043, 8.801], [8.517, 4.153, 8.304], [9.757, 8.275, 7.347], [2.667, 0.768, 7.764], [8.395, 9.979, 10.36], [7.034, 2.264, 11.042], [5.675, 2.358, 11.926], [6.628, 7.547, 6.501], [4.261, 5.969, 9.611], [2.747, 0.229, 11.797], [4.029, 2.245, 9.901], [7.418, 7.617, 12.271], [4.367, 3.67, 6.218], [4.635, 8.321, 11.72], [9.959, 9.993, 10.868], [9.849, 5.454, 11.592], [8.35, 4.975, 11.204], [0.51, 7.814, 11.976], [2.022, 5.938, 6.05], [6.277, 7.185, 8.068], [7.853, 8.587, 11.008], [3.202, 4.806, 6.084], [3.911, 0.792, 6.753], [8.727, 9.536, 7.265], [6.545, 2.586, 9.511], [3.847, 7.892, 7.819], [0.127, 9.358, 12.206], [3.892, 2.138, 5.795], [4.679, 3.568, 7.808], [0.535, 7.675, 8.153], [0.061, 2.708, 6.344], [8.036, 3.423, 11.6], [7.195, 4.681, 5.846], [7.486, 8.92, 6.433], [1.434, 8.998, 8.397], [0.747, 5.16, 5.333], [8.172, 7.693, 13.641], [3.81, 9.864, 5.973], [10.482, 7.078, 9.547], [7.669, 0.778, 11.023], [5.903, 8.131, 12.695], [3.087, 1.77, 12.226], [7.202, 4.192, 7.384], [10.064, 4.243, 5.995], [7.285, 6.077, 11.717], [3.416, 5.725, 10.998], [5.148, 2.332, 8.736], [7.341, 6.294, 5.785], [0.371, 0.977, 8.6], [4.176, 2.712, 11.443], [2.289, 0.096, 10.272], [2.702, 7.331, 5.461], [9.688, 4.899, 7.446], [8.979, 2.593, 8.42], [5.714, 4.137, 5.368], [1.816, 5.729, 10.808], [3.828, 4.283, 11.629], [8.255, 4.997, 9.605], [9.943, 1.676, 7.468], [3.705, 7.013, 11.945], [5.21, 1.019, 7.749], [3.983, 9.746, 12.088], [10.228, 0.416, 24.784], [1.606, 9.453, 15.572], [8.271, 1.851, 18.74], [1.479, 2.809, 22.768], [3.231, 4.226, 23.249], [1.478, 1.564, 24.356], [8.484, 6.808, 24.359], [8.227, 2.939, 20.496], [6.73, 4.227, 23.249], [4.956, 1.794, 20.904], [4.466, 4.66, 14.824], [8.759, 8.43, 20.504], [4.78, 2.989, 19.379], [3.37, 1.829, 18.319], [6.129, 6.689, 20.248], [8.49, 8.058, 22.777], [1.592, 2.802, 18.49], [1.48, 5.337, 22.969], [10.231, 9.472, 23.262], [1.482, 8.058, 22.776], [1.567, -0.186, 20.42], [10.394, 9.424, 21.221], [10.234, 8.105, 24.738], [3.23, 8.107, 24.732], [8.48, 1.561, 24.354], [3.228, 2.859, 24.724], [8.428, 7.127, 18.957], [9.756, 5.563, 19.326], [10.229, 2.857, 24.729], [4.979, 0.088, 22.965], [1.337, 5.281, 19.793], [10.055, 3.967, 21.027], [6.807, 9.173, 20.85], [3.29, 4.057, 21.19], [1.664, 7.007, 20.782], [4.876, 8.345, 20.546], [4.982, 5.341, 22.961], [0.248, 1.477, 20.368], [6.727, 2.858, 24.72], [1.827, 0.176, 18.454], [3.228, 9.475, 23.258], [6.483, 7.113, 18.209], [3.235, 5.664, 24.777], [6.895, 1.338, 20.749], [8.482, 0.085, 22.97], [6.512, 3.982, 21.156], [8.903, 9.903, 19.127], [4.907, 0.26, 19.492], [3.229, 0.418, 24.78], [1.702, 8.352, 19.39], [1.478, 0.086, 22.971], [4.977, 2.814, 22.766], [6.729, 9.476, 23.258], [3.222, 9.383, 21.231], [6.731, 5.664, 24.776], [4.721, 8.174, 18.573], [8.486, 2.809, 22.768], [8.482, 5.338, 22.965], [7.023, 0.224, 18.894], [4.925, 5.017, 20.245], [4.978, 1.564, 24.35], [4.983, 6.811, 24.356], [10.23, 5.662, 24.782], [10.231, 4.224, 23.254], [10.712, 7.069, 14.97], [1.482, 6.809, 24.36], [2.867, 1.522, 20.538], [6.732, 8.106, 24.729], [10.081, 6.861, 20.86], [4.981, 8.063, 22.773], [6.727, 0.418, 24.778], [1.469, 3.232, 20.489], [4.736, 1.672, 14.512], [6.807, 8.309, 15.219], [6.64, 3.624, 16.245], [6.849, -0.055, 14.813], [1.564, 4.563, 15.175], [3.524, 0.752, 16.645], [1.05, 6.041, 16.056], [5.366, 0.471, 15.674], [5.16, 5.353, 18.256], [3.657, 6.643, 20.774], [6.107, 1.057, 17.218], [1.224, 1.602, 14.657], [3.019, 2.927, 15.046], [6.239, 6.396, 16.267], [10.391, 5.62, 17.392], [0.426, 0.041, 14.905], [2.46, 6.952, 16.691], [6.991, 8.878, 17.405], [3.006, 9.003, 17.376], [3.913, 3.387, 16.955], [9.821, 9.79, 13.557], [8.233, 4.394, 19.185], [5.306, 4.656, 16.407], [4.729, 9.223, 15.672], [9.809, 0.348, 16.224], [10.227, 1.152, 18.275]]}, "notes_on_the_results": {"known_limit": "Where our DFT code holds a lanthanide's 4f shell in the core, it uses pslibrary's PAW files with an added f projector. That projector was set by agreement with VASP, so a repeat in VASP isn't wholly independent. "}, "run_times": ["melt and quench of 2 cells with the learned potential PET-MAD, 64 runs (170 atoms): 2,266 to 6,085 s each on 4 vCPUs (AMD EPYC, Intel Xeon).", "r²SCAN relaxation in our DFT code, 127 runs (170 atoms): 151 to 2,371 s each on 16 vCPUs (AMD EPYC, Intel Xeon).", "HSE06 single point in our DFT code, 4 runs (170 atoms): 523 to 592 s each on 16 vCPUs (AMD EPYC)."]}